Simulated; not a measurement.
{"material": "amorphous SiO₂/largely crystalline HfO₂ with an oxide layer of 50% Ce and 50% Ge", "family": "dipole layers between amorphous silica and largely crystalline hafnia", "design": {"dopant": "Ge", "codopant": "Ce", "share": 50}, "added_cations_1e14_per_cm2": {"Ce": 3.63, "Ge": 3.63}, "method": "Learned potentials made this structure. NEP89 quenched the two films, and PET-MAD relaxed them, and then, with every mass set to 25 u, melted the middle of the stack at 5000 K, held it at 3200 K for 4.5 ps, cooled it to 1400 K in 9 ps and then to 100 K, and relaxed it. r²SCAN at 500 eV (PAW, Γ point, dipole correction) then relaxed it for up to 12 steps, towards 0.12 eV/Å. Atoms tagged 0 stayed where the potentials put them, and those tagged 2 moved as one body. The undoped stacks' and crystalline oxides' values were calculated beforehand in the DFT code, with the same PAW files. A threshold shift is the vacuum step of a blank, which is the same stack with a layer of HfO₂, less this stack's.", "check_against_measurements": "This method missed its check: for six elements, differences between mean shifts were 0.32 V off, where 0.25 was allowed and predicting no change gives 0.44. That supports a large change's direction, and not its size. The other quantities are unchecked. No measured shift was compared for Ce. No measured shift was compared for Ge.", "limits": "There is no silicon channel, gate metal or fixed charge, and the layer was put at the interface by hand. The potentials have no explicit long-range electrostatics. PET-MAD's energies favour large dipoles more than r²SCAN's do, so it probably exaggerates differences between layers. The slab's free faces can set its gap. The melt's height is fixed by an assumed volume for each oxide, which the added thickness mostly repeats.", "note": "This is one small glass. Its step scatters from glass to glass by 0.6 to 1.2 V, depending on the layer, so only the mean of many is a prediction. A state's shares are as the DFT code divides it among the atoms, and another division would give other shares.", "zero_of_the_shifts": "The blank only adds HfO₂ to HfO₂, which should shift nothing, yet its vacuum step lies 0.26 ± 0.05 V from that of the stack with no layer, for an unknown cause. So the zero of these shifts is unsure by about that much, and those from the blank were mostly more negative than the measured ones.", "threshold_shift_of_all_cells_V": {"mean": -0.392, "standard_error": 0.061, "cells": 122, "mean_from_the_stack_with_no_layer": -0.126}, "r2SCAN": {"vacuum_step_hafnia_less_silica_eV": -1.349, "slab_gap_eV": 1.816, "highest_filled_state_shares": {"O": 0.94, "Si": 0.0, "Hf": 0.02, "Ge": 0.02, "Ce": 0.02}, "lowest_empty_state_shares": {"O": 0.03, "Si": 0.0, "Hf": 0.0, "Ge": 0.0, "Ce": 0.97}, "threshold_shift_V": -0.557, "largest_force_left_eV_per_angstrom": 0.071, "dopants": {"Ce": {"effective_coordination_number": 4.42, "oxygen_bond_angstrom": 2.167, "share_of_its_oxygens_on_Si": 0.44, "share_of_its_oxygens_on_Hf": 0.38}, "Ge": {"effective_coordination_number": 4.34, "oxygen_bond_angstrom": 1.793, "share_of_its_oxygens_on_Si": 0.29, "share_of_its_oxygens_on_Hf": 0.59}}, "Si_O_Si_bridges": 40, "oxygens_on_one_Si": 17, "O_O_bonds": 0}, "structure_from_the_learned_potentials": {"cell_angstrom": [10.5, 10.5, 30.0], "elements": "O O O O O Si O Si O O O O Si O Si O Si O Si O O O O Si O Si Si Si O Si O O O Si O Si Si O Si Si O O Si O O Si O Si O O O O O O O Si Si O O O O Si O O O O O O Si O O Si O Hf O O O O Hf Hf O O Hf O O Hf O O Hf O Hf O O O O O Hf O Hf O O O O O O O Hf O O O Hf Hf Hf O O Hf O Hf Hf O O O Hf Hf Hf O O O O O O Hf Hf Hf O O Hf O O O O O O Hf O O O O Ge Ge O Ce O O Ce Ge O O O O O O O O Ce Ge Ce O", "tags": "000101110101011001100000000101101110000000101101110011000101111110111101122221211211221121212222121122221221211221121212221111222112111211111212111111111111111111111111", "positions_angstrom": [[1.98, 3.914, 8.216], [7.871, 2.614, 8.334], [5.545, 5.747, 6.838], [2.605, 0.525, 10.975], [4.013, 0.08, 6.258], [5.503, 3.234, 15.3], [3.515, 5.967, 10.026], [8.777, 1.162, 19.689], [9.98, 6.447, 5.456], [8.72, 1.387, 10.522], [4.756, 4.007, 8.606], [3.125, 3.232, 10.343], [0.583, 4.335, 8.946], [7.109, 9.544, 10.175], [5.253, 0.292, 15.976], [0.914, 9.46, 9.195], [7.845, 2.907, 6.719], [1.481, 4.921, 12.985], [2.393, 10.066, 9.678], [8.814, 4.104, 6.198], [8.344, 1.584, 5.883], [6.611, 7.559, 8.515], [1.002, 4.284, 5.802], [5.262, 9.753, 6.874], [1.362, 9.98, 6.682], [8.335, 0.04, 6.406], [10.143, 5.045, 6.296], [2.953, 2.05, 11.423], [5.351, 8.254, 6.25], [8.298, 4.229, 12.044], [9.723, 0.041, 15.898], [2.798, 0.661, 8.509], [0.858, 3.221, 18.365], [8.987, 7.198, 12.955], [1.264, 5.022, 15.934], [9.176, 7.733, 6.094], [5.084, 4.227, 7.036], [10.095, 8.07, 7.391], [2.203, 3.553, 6.628], [0.196, 9.522, 7.747], [6.27, 3.27, 6.468], [4.989, 9.603, 8.461], [5.435, 3.37, 12.425], [9.394, 0.018, 7.661], [2.974, 8.613, 10.0], [4.122, 4.466, 10.01], [2.123, 1.965, 6.323], [3.642, 7.401, 10.867], [1.542, 7.345, 17.555], [3.024, 7.29, 12.335], [6.756, 10.362, 6.745], [8.835, 9.25, 5.477], [5.202, 7.881, 10.707], [5.222, 4.425, 11.229], [10.26, 2.956, 9.118], [2.582, 0.539, 6.91], [6.294, 7.138, 6.968], [1.622, 8.581, 15.34], [7.734, 7.048, 6.287], [4.428, 2.082, 12.19], [9.729, 3.574, 12.522], [0.758, 3.926, 11.984], [7.081, 3.233, 12.591], [1.565, 2.508, 12.147], [4.228, 9.636, 15.605], [10.331, 5.324, 7.899], [8.257, 4.065, 10.437], [0.745, 4.727, 10.527], [8.759, 2.711, 9.648], [5.03, 3.905, 13.905], [3.7, 4.014, 6.22], [5.943, 8.675, 9.499], [5.286, 7.753, 20.912], [1.838, 7.367, 23.016], [5.335, 0.684, 24.544], [0.087, 0.997, 22.718], [5.334, 3.491, 24.482], [1.775, 7.713, 20.83], [8.838, 2.117, 23.011], [1.734, 1.221, 18.899], [5.421, 0.379, 17.57], [1.835, 0.684, 24.539], [5.394, 6.52, 19.215], [5.432, 2.326, 20.869], [5.339, 8.744, 24.49], [5.339, 7.368, 23.02], [8.18, 8.099, 16.236], [9.199, 5.155, 17.404], [3.588, 10.032, 24.115], [3.62, 7.941, 18.943], [0.089, 10.034, 24.114], [0.212, 5.688, 19.307], [3.587, 0.998, 22.724], [8.838, 5.932, 24.541], [5.333, 5.93, 24.544], [7.092, 8.776, 22.539], [0.236, 3.937, 20.404], [0.087, 6.25, 22.722], [6.997, 9.226, 20.468], [7.106, 7.792, 19.127], [1.836, 5.93, 24.537], [3.587, 6.251, 22.721], [1.834, 3.491, 24.476], [7.087, 6.252, 22.728], [8.94, 7.634, 20.945], [3.581, 3.52, 22.526], [0.085, 4.78, 24.106], [5.399, 4.934, 20.69], [0.087, 8.771, 22.536], [8.842, 2.29, 20.916], [7.013, 3.778, 20.389], [3.584, 4.781, 24.108], [5.336, 2.116, 23.015], [4.77, 1.801, 15.478], [1.718, 2.388, 20.761], [7.089, 10.034, 24.12], [8.657, 2.491, 18.586], [1.836, 2.116, 23.008], [8.796, 6.453, 19.226], [1.841, 8.742, 24.485], [8.836, 3.492, 24.48], [0.082, 3.522, 22.523], [7.757, 3.664, 17.339], [2.064, 6.424, 19.255], [10.466, 9.165, 20.4], [9.894, 8.244, 18.71], [7.086, 3.525, 22.529], [7.088, 1.002, 22.73], [8.839, 8.743, 24.493], [2.007, 4.871, 20.758], [8.801, 10.221, 20.829], [7.086, 4.782, 24.113], [3.669, 3.706, 20.359], [3.506, 9.122, 20.529], [5.23, 7.204, 17.29], [8.842, 0.685, 24.541], [3.078, 8.55, 16.834], [3.676, 2.014, 19.052], [3.694, 5.249, 18.903], [5.113, 10.272, 20.158], [7.063, 5.242, 18.719], [3.596, 8.774, 22.534], [10.045, 7.088, 14.181], [8.839, 7.37, 23.021], [1.856, 10.235, 20.362], [5.423, 4.563, 16.293], [9.578, 3.028, 16.105], [6.166, 2.922, 18.584], [5.453, 1.316, 19.107], [7.105, 8.488, 14.944], [10.248, 0.572, 19.158], [1.797, 6.617, 14.104], [2.236, 10.235, 17.671], [9.632, 7.866, 11.629], [10.279, 8.496, 16.449], [5.105, 6.273, 15.851], [3.479, 6.726, 15.495], [7.07, 2.849, 15.564], [7.884, 8.395, 13.349], [6.112, 7.046, 14.654], [7.238, 0.564, 19.376], [8.247, 5.754, 12.59], [6.664, 10.258, 15.168], [8.782, 4.845, 20.569], [8.892, 1.4, 14.706], [0.186, 4.172, 16.91], [8.904, 9.873, 11.203], [9.301, 0.378, 13.003]]}, "structure_after_r2SCAN": {"cell_angstrom": [10.5, 10.5, 30.0], "elements": "O O O O O Si O Si O O O O Si O Si O Si O Si O O O O Si O Si Si Si O Si O O O Si O Si Si O Si Si O O Si O O Si O Si O O O O O O O Si Si O O O O Si O O O O O O Si O O Si O Hf O O O O Hf Hf O O Hf O O Hf O O Hf O Hf O O O O O Hf O Hf O O O O O O O Hf O O O Hf Hf Hf O O Hf O Hf Hf O O O Hf Hf Hf O O O O O O Hf Hf Hf O O Hf O O O O O O Hf O O O O Ge Ge O Ce O O Ce Ge O O O O O O O O Ce Ge Ce O", "tags": "000101110101011001100000000101101110000000101101110011000101111110111101122221211211221121212222121122221221211221121212221111222112111211111212111111111111111111111111", "positions_angstrom": [[1.98, 3.914, 8.216], [7.871, 2.614, 8.334], [5.545, 5.747, 6.838], [2.595, 0.587, 10.978], [4.013, 0.08, 6.258], [5.547, 3.49, 15.232], [3.518, 6.005, 10.015], [8.814, 1.537, 19.63], [9.98, 6.447, 5.456], [8.709, 1.454, 10.568], [4.756, 4.007, 8.606], [3.132, 3.281, 10.363], [0.583, 4.335, 8.946], [7.114, 9.581, 10.147], [5.3, 0.559, 15.888], [0.914, 9.46, 9.195], [7.845, 2.907, 6.719], [1.468, 5.036, 12.986], [2.382, 10.097, 9.694], [8.814, 4.104, 6.198], [8.344, 1.584, 5.883], [6.611, 7.559, 8.515], [1.002, 4.284, 5.802], [5.262, 9.753, 6.874], [1.362, 9.98, 6.682], [8.335, 0.04, 6.406], [10.143, 5.045, 6.296], [2.969, 2.105, 11.447], [5.351, 8.254, 6.25], [8.322, 4.298, 12.021], [9.784, 0.382, 15.935], [2.798, 0.661, 8.509], [0.876, 3.578, 18.318], [8.994, 7.281, 12.899], [1.3, 5.304, 15.882], [9.176, 7.733, 6.094], [5.084, 4.227, 7.036], [10.095, 8.07, 7.391], [2.203, 3.553, 6.628], [0.196, 9.522, 7.747], [6.27, 3.27, 6.468], [4.989, 9.603, 8.461], [5.465, 3.456, 12.388], [9.394, 0.018, 7.661], [2.976, 8.66, 10.048], [4.128, 4.504, 9.995], [2.123, 1.965, 6.323], [3.666, 7.43, 10.868], [1.546, 7.672, 17.506], [3.087, 7.313, 12.35], [6.756, 10.362, 6.745], [8.835, 9.25, 5.477], [5.221, 7.906, 10.703], [5.268, 4.478, 11.17], [10.26, 2.956, 9.118], [2.582, 0.539, 6.91], [6.294, 7.138, 6.968], [1.611, 8.853, 15.276], [7.734, 7.048, 6.287], [4.45, 2.161, 12.209], [9.748, 3.642, 12.532], [0.789, 4.005, 11.999], [7.109, 3.297, 12.568], [1.593, 2.586, 12.188], [4.26, 9.91, 15.537], [10.331, 5.324, 7.899], [8.291, 4.126, 10.416], [0.749, 4.748, 10.52], [8.755, 2.747, 9.647], [5.072, 4.114, 13.819], [3.7, 4.014, 6.22], [5.956, 8.69, 9.488], [5.312, 8.133, 20.843], [1.881, 7.753, 22.949], [5.378, 1.07, 24.477], [0.13, 1.384, 22.65], [5.377, 3.877, 24.415], [1.836, 8.072, 20.76], [8.882, 2.503, 22.944], [1.765, 1.572, 18.842], [5.514, 0.694, 17.472], [1.878, 1.07, 24.472], [5.445, 6.867, 19.159], [5.471, 2.694, 20.798], [5.382, 9.13, 24.423], [5.382, 7.754, 22.953], [8.189, 8.388, 16.105], [9.241, 5.532, 17.335], [3.632, 10.419, 24.048], [3.669, 8.272, 18.849], [0.132, 10.421, 24.046], [0.245, 6.052, 19.268], [3.63, 1.385, 22.657], [8.881, 6.318, 24.474], [5.376, 6.317, 24.476], [7.135, 9.162, 22.472], [0.263, 4.304, 20.353], [0.13, 6.637, 22.654], [7.031, 9.602, 20.403], [7.151, 8.151, 19.088], [1.879, 6.317, 24.47], [3.63, 6.637, 22.654], [1.877, 3.878, 24.409], [7.13, 6.638, 22.661], [8.998, 8.01, 20.878], [3.624, 3.907, 22.459], [0.128, 5.166, 24.039], [5.453, 5.293, 20.612], [0.13, 9.158, 22.468], [8.907, 2.66, 20.858], [7.062, 4.116, 20.308], [3.626, 5.167, 24.04], [5.379, 2.503, 22.948], [4.804, 2.061, 15.388], [1.758, 2.749, 20.69], [7.132, 10.42, 24.052], [8.654, 2.916, 18.569], [1.879, 2.502, 22.941], [8.831, 6.806, 19.178], [1.884, 9.128, 24.418], [8.879, 3.879, 24.413], [0.125, 3.908, 22.456], [7.764, 4.036, 17.257], [2.109, 6.765, 19.196], [10.497, 9.534, 20.33], [9.922, 8.616, 18.638], [7.128, 3.911, 22.462], [7.131, 1.388, 22.663], [8.882, 9.13, 24.426], [2.057, 5.223, 20.681], [8.84, 10.596, 20.756], [7.129, 5.168, 24.045], [3.719, 4.058, 20.279], [3.546, 9.46, 20.447], [5.376, 7.477, 17.229], [8.885, 1.071, 24.474], [3.058, 8.887, 16.764], [3.712, 2.346, 18.977], [3.743, 5.585, 18.828], [5.139, 10.63, 20.059], [7.11, 5.588, 18.649], [3.639, 9.161, 22.467], [10.045, 7.215, 14.127], [8.882, 7.756, 22.954], [1.897, 10.592, 20.288], [5.485, 4.843, 16.192], [9.58, 3.376, 16.064], [6.168, 3.277, 18.482], [5.485, 1.663, 19.003], [7.102, 8.741, 14.818], [10.275, 0.954, 19.078], [1.799, 6.762, 14.106], [2.282, 10.571, 17.618], [9.64, 7.925, 11.561], [10.272, 8.802, 16.383], [5.125, 6.563, 15.805], [3.485, 6.992, 15.518], [7.106, 3.101, 15.515], [7.901, 8.515, 13.234], [6.079, 7.322, 14.556], [7.271, 0.949, 19.325], [8.266, 5.824, 12.571], [6.682, 10.51, 15.042], [8.807, 5.217, 20.522], [8.962, 1.698, 14.681], [0.192, 4.505, 16.882], [8.861, 9.944, 11.261], [9.224, 0.465, 13.105]]}, "run_times": ["melt and quench of 2 cells with the learned potential PET-MAD, 64 runs (168 atoms): 2,917 to 5,629 s each on 4 vCPUs (AMD EPYC, Intel Xeon).", "r²SCAN relaxation, 128 runs (168 atoms): 474 to 12,619 s each on 16 vCPUs (AMD EPYC, Intel Xeon).", "HSE06 single point, 4 runs (168 atoms): 518 to 1,249 s each on 16 vCPUs (AMD EPYC, Intel Xeon)."]}